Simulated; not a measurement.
{"subject": "Segregation of Cu in place of Al to the (211) twin boundary of CuAl2 (θ phase)", "series": ["Guests in place of Al at the (211) twin boundary of CuAl2 (θ phase), in which the guest changes", "Cu in place of Al at the grain boundaries of CuAl2 (θ phase), in which the boundary changes"], "method": "Plane-wave PAW r²SCAN, at a cutoff of 450 eV, with no spin–orbit coupling, zero-point energy or entropy. The periodic cell has 144 sites and one guest for every 0.74 nm² of the boundary, 8.4 Å from its images. Its size is fixed, and its second boundary, whose atoms are held, is 14.1 Å away. The learned potential PET-MAD proposed forms at the boundary from 71 starts. r²SCAN relaxed 8 of those forms, mostly the likeliest to be lowest. The perfect crystal, in a cell of 96 sites, was searched likewise. A guest beside a vacancy wasn't tried, and a large one may lie lower there. Relaxations ran to 0.015 eV/Å, looser than the program's default, on 5 k-points with a Gaussian smearing of 0.25 eV. Each energy is a single point on 27 k-points, at a smearing of 0.15 eV, with a search for lower electronic states, extrapolated to no smearing. In those the program solves a few k-points and interpolates to the rest, which isn't its default, and the search's trials take a coarser mesh. The other cells' meshes are about as dense. The other methods are such single points on r²SCAN's lowest structures, scaled to their own volume of CuAl2: PBEsol (360 eV, lengths × 1.0011) and RPBE (360 eV, lengths × 1.0199). Neighbours are an element's atoms up to 1.25 times as far as its nearest. A Bader charge is left out where the program warned that the basins are ill-defined. A segregation energy is a form's energy less that of the guest's lowest form in the perfect crystal, so a negative one means that the boundary binds it. Whether the guest would dissolve or precipitate isn't tested.", "known_errors": "In our tests on 6 cases in conducting compounds, twice the area moved the lowest segregation energy by 0.03 eV on average (3% of the mean size, and at most 0.05 eV), and the change in the work of separation by 0.02 eV on average (2% of the mean size, and at most 0.03 eV). Harder searches on other potentials found a form over 0.05 eV lower, in the bulk or at the boundary, in 1 of 20 random cases, and on the faces in 1 of 20. The wider cells were of NiAl, RuAl and TiN, the searches were in those, ZrN and TaN, and neither had a silicide or an antisite.", "lab_check": "Too few measurements could be compared to pass or fail our segregation energies in conducting compounds. Against the only one, a loosely measured free energy in NiAl, r²SCAN bound the guest too strongly, by 438% of the measured size.", "clean_boundary": {"method": "r²SCAN", "crystal": "θ phase", "disorientation_deg": 68.16, "energy_J_m2": 0.283, "excess_volume_A": -0.0, "work_of_separation_J_m2": 2.2, "roomiest_hole_radius_A": 2.11, "roomiest_hole_radius_in_the_bulk_A": 1.85, "repeat_in_coincidence_cells": 1, "found_by": "A search of 873 trials on interatomic potentials, ranked by the learned PET-MAD, varied the grains' slide, the boundary's number of atoms and its repeat, at the crystal's composition. r²SCAN relaxed the lowest candidates, and this is the lowest of those that ended soundly, or the simplest that ties with it."}, "in_the_perfect_crystal": [{"form": "in place of Al", "r²SCAN": {"site_without_the_guest": {"neighbours": "4 Cu at a mean 2.56 Å and 11 Al at a mean 3.04 Å", "Voronoi_volume_A3": 15.6}, "guest_to_neighbours_A": {"Cu": [2.57, 2.57, 2.57, 2.57], "Al": [2.62, 2.72, 2.73, 3.05, 3.06, 3.06, 3.06, 3.12, 3.12, 3.21, 3.21]}, "guest_Voronoi_volume_A3": 15.1, "largest_move_of_the_host_A": 0.12, "guest_Bader_charge_e": -0.35}}], "at_the_boundary": [{"form": "in place of Al, 0.7 Å from the plane", "such_places_per_nm2": 2.71, "r²SCAN": {"site_without_the_guest": {"neighbours": "4 Cu at a mean 2.59 Å and 9 Al at a mean 2.95 Å", "Voronoi_volume_A3": 15.4}, "guest_to_neighbours_A": {"Al": [2.45, 2.61, 2.62, 2.69, 2.92, 2.99, 3.05], "Cu": [2.48, 2.58, 2.74, 2.76]}, "guest_Voronoi_volume_A3": 14.4, "largest_move_of_the_host_A": 0.25, "guest_Bader_charge_e": -0.89, "segregation_energy_eV": -0.49}}, {"form": "in place of Al, 1.0 Å from the plane (the tightest site)", "such_places_per_nm2": 2.71, "r²SCAN": {"site_without_the_guest": {"neighbours": "3 Cu at a mean 2.49 Å and 10 Al at a mean 2.94 Å", "Voronoi_volume_A3": 15.2}, "guest_to_neighbours_A": {"Cu": [2.48, 2.51, 2.55], "Al": [2.53, 2.59, 2.66, 2.67, 2.79, 2.9, 2.95, 3.09]}, "guest_Voronoi_volume_A3": 14.3, "largest_move_of_the_host_A": 0.13, "guest_Bader_charge_e": -0.87, "segregation_energy_eV": -0.48}}, {"form": "in place of Al, 1.3 Å from the plane", "such_places_per_nm2": 2.71, "r²SCAN": {"site_without_the_guest": {"neighbours": "4 Cu at a mean 2.52 Å and 10 Al at a mean 3.02 Å", "Voronoi_volume_A3": 15.5}, "guest_off_that_site_A": 0.46, "guest_to_neighbours_A": {"Cu": [2.45, 2.49, 2.49, 2.5], "Al": [2.6, 2.63, 2.63, 2.72, 2.73, 2.91]}, "guest_Voronoi_volume_A3": 14.3, "largest_move_of_the_host_A": 0.31, "guest_Bader_charge_e": -0.58, "segregation_energy_eV": -0.39}}, {"form": "in place of Al, 1.5 Å from the plane", "such_places_per_nm2": 2.71, "r²SCAN": {"site_without_the_guest": {"neighbours": "4 Cu at a mean 2.63 Å and 10 Al at a mean 2.96 Å", "Voronoi_volume_A3": 15.4}, "guest_to_neighbours_A": {"Al": [2.52, 2.58, 2.63, 2.77, 2.79, 3.06, 3.07, 3.08], "Cu": [2.57, 2.58, 2.74, 2.78]}, "guest_Voronoi_volume_A3": 14.5, "largest_move_of_the_host_A": 0.26, "guest_Bader_charge_e": -0.78, "segregation_energy_eV": -0.36}}, {"form": "in place of Al, 0.7 Å from the plane", "such_places_per_nm2": 2.71, "r²SCAN": {"site_without_the_guest": {"neighbours": "5 Cu at a mean 2.59 Å and 9 Al at a mean 3.00 Å", "Voronoi_volume_A3": 15.3}, "guest_off_that_site_A": 0.64, "guest_to_neighbours_A": {"Al": [2.57, 2.59, 2.61, 2.68, 2.8, 2.88], "Cu": [2.59, 2.64, 2.68, 2.88, 2.96, 3.12]}, "guest_Voronoi_volume_A3": 15.0, "largest_move_of_the_host_A": 0.15, "segregation_energy_eV": -0.33}}, {"form": "in place of Al, 1.4 Å from the plane (the roomiest site)", "such_places_per_nm2": 2.71, "r²SCAN": {"site_without_the_guest": {"neighbours": "3 Cu at a mean 2.57 Å and 10 Al at a mean 3.00 Å", "Voronoi_volume_A3": 16.5}, "guest_to_neighbours_A": {"Al": [2.59, 2.72, 2.8, 2.83, 2.84, 2.84, 2.91, 3.06], "Cu": [2.6, 2.66, 2.68]}, "guest_Voronoi_volume_A3": 15.7, "largest_move_of_the_host_A": 0.16, "segregation_energy_eV": -0.19}}], "lowest_form": {"segregation_energy_eV": {"r²SCAN": -0.49, "PBEsol": -0.46, "RPBE": -0.43}, "agreement": "The methods agree on the sign. In r²SCAN, PBEsol and RPBE the boundary binds the guest. They span 0.06 eV, or 12% of the largest."}, "cohesion": {"method": "The cell is parted at the weakest cut that was found for the clean boundary (others may be as weak) by 13 Å of vacuum, with a dipole correction, and relaxed. The change in the work of separation is the guest's energy on the faces less that in its lowest form at the boundary (Rice and Wang's measure), so a positive one strengthens it and a negative one embrittles it. This is ideal brittle parting, with no plasticity, and it matters only as far as the guest gathers there. r²SCAN relaxed 4 of the potential's forms on the faces.", "lab_check": "Too few measurements could be compared to pass or fail our changes to cohesion in conducting compounds. r²SCAN had the right sign for 0 of 2 guests that mechanical tests find to strengthen NiAl's boundaries, or for 2 of 2 with the guest left where the cut finds it. No other compound was checked.", "with_the_guest_in_its_lowest_form_on_or_just_under_either_face": {"form": "in place of Al, 0.8 Å beneath the outermost plane of a face that ends in Al and Cu, though open to the vacuum", "r²SCAN": {"site_without_the_guest": {"neighbours": "2 Cu at a mean 2.51 Å and 6 Al at a mean 2.84 Å"}, "guest_off_that_site_A": 0.47, "guest_to_neighbours_A": {"Al": [2.44, 2.53, 2.61, 2.71, 2.72, 2.74], "Cu": [2.46, 2.61]}, "largest_move_of_the_host_A": 0.21, "change_in_work_function_eV": 0.08, "segregation_energy_eV": -0.52}, "change_in_work_of_separation_eV_per_guest": {"r²SCAN": -0.04, "PBEsol": -0.03, "RPBE": -0.09}, "at_this_coverage": {"r²SCAN": {"J_m2": -0.01, "percent_of_the_clean_work": -0.4}}, "agreement": "In RPBE it lowers the work of separation of the boundary. In r²SCAN and PBEsol the value is within 0.05 eV of zero. They span 0.06 eV, or 67% of the largest."}, "with_the_guest_left_where_that_cut_finds_it": "the same form"}, "structure": {"about": "The lowest form at the boundary, relaxed in r²SCAN, in Å, from the guest outwards. The boundary is normal to z.", "cell": [[6.84, -4.802, 0.0], [1.689, 9.603, 0.0], [0.0, 0.0, 28.107]], "atoms": "Cu 0.00 0.00 0.00; Al 0.14 1.48 1.95; Cu -0.81 -1.03 -2.10; Cu -2.30 0.51 -1.03; Al 1.58 -1.20 1.70; Al 1.50 2.06 -0.63; Al 0.70 -2.52 -0.64; Cu -2.27 0.63 1.41; Cu -0.77 -0.84 2.51; Al -2.14 -1.97 -0.22; Al 1.57 -0.18 -2.54; Al -1.35 2.72 -0.27; Al -0.78 1.44 -2.76; Al 3.19 -0.26 -0.29; Al -0.78 -3.27 2.09; Cu 3.04 -2.67 0.27; Al 3.14 0.90 2.42; Cu 0.71 -2.50 -3.22; Cu 1.56 2.30 -3.22; Al -3.19 -1.70 2.25; Cu 0.06 3.75 -2.07; Al -3.15 -0.67 -3.05; Cu 3.90 2.12 0.25; Al -2.32 3.09 2.23; Al 0.74 0.14 4.40; Cu 0.74 -2.33 3.76; Al -2.24 0.69 3.96; Al -1.61 -3.35 -2.77; Al 2.48 3.53 1.73; Cu 0.11 3.94 2.49; Al 3.04 -2.77 -2.30; Cu 1.58 2.45 3.75; Al -0.79 -0.97 -4.63; Al -0.82 -4.77 -0.05; Al 3.88 2.02 -2.30; Al 2.26 -3.86 2.41; Al -1.58 -1.97 4.72; Cu 3.03 0.85 -4.42; Al 0.70 1.17 -5.36; Al 3.05 -1.46 4.40; Al -0.73 2.83 4.72; Al 2.31 -5.04 -0.28; Cu -1.42 5.34 -1.02; Al -2.29 4.15 -3.04; Al 0.76 -4.97 -2.57; Al 2.20 -1.47 -5.02; Al -2.31 1.70 -4.96; Cu -1.39 5.45 1.42; Cu 3.11 1.01 4.96; Al 0.06 3.83 -4.62; Cu 2.20 -3.95 -4.43; Al -0.10 -4.67 4.42; Cu -3.14 -0.62 -5.59; Al -0.15 -3.64 -5.36; Cu 2.26 -3.79 4.96; Al -3.16 -3.10 -4.96; Al -0.72 0.41 6.64; Al 0.77 -2.24 6.32; Cu -3.06 -0.44 6.12; Al -1.38 5.47 3.97; Al 1.61 2.55 6.32; Cu -1.64 -2.10 -6.76; Cu -0.80 2.71 -6.76; Cu -2.30 4.18 -5.58; Al 0.71 -1.24 -7.26; Al 2.27 -0.13 7.07; Al -1.65 0.38 -7.39; Al 3.05 0.91 -6.97; Cu -1.57 -1.92 7.28; Al -3.08 2.03 6.77; Cu -2.21 4.36 6.12; Cu -0.72 2.88 7.28; Al 2.20 -6.26 4.41; Cu 0.69 1.22 -7.92; Al 1.35 -6.28 -5.02; Al 1.55 3.56 -7.26; Al 2.20 -3.89 -6.98; Al 0.12 5.21 6.65; Cu 0.78 1.42 8.45; Cu -0.16 -3.58 -7.92; Al 1.42 -4.93 7.07; Al -3.99 -1.77 -7.71; Al -3.14 3.04 -7.71; Al -0.81 5.18 -7.39; Cu -0.06 -3.38 8.45; Al -0.05 -0.90 9.07; Al -3.05 -0.36 8.68; Cu 2.20 -0.24 -9.09; Al 2.29 -2.51 9.02; Al -1.66 -2.09 -9.32; Al -1.56 1.78 9.42; Al -0.81 2.72 -9.32; Al 3.13 2.29 9.02; Al -2.23 6.82 6.78; Cu 2.29 -0.04 9.62; Al 0.80 3.90 9.07; Al -2.21 4.44 8.68; Al -0.15 0.06 -10.06; Al 1.39 -2.57 -9.65; Al -3.14 0.61 -9.62; Al 2.24 2.23 -9.65; Al -2.41 -3.02 9.42; Cu 1.35 -5.04 -9.09; Cu 1.45 -4.85 9.62; Al 0.80 1.49 10.98; Cu -3.97 -1.71 -10.27; Cu -3.12 3.10 -10.27; Al 0.69 4.86 -10.06; Al -2.29 5.41 -9.62; Al -1.56 -0.60 11.27; Al -0.05 -3.31 10.98; Cu -3.90 -1.48 10.83; Cu -1.66 1.55 -11.51; Cu -3.05 3.32 10.83; Al 2.19 -0.12 -11.63; Al 1.46 -1.21 11.76; Al -0.71 4.20 11.27; Al -0.07 -2.37 -11.84; Al 0.77 2.43 -11.84; Al 3.75 1.00 11.48; Cu -1.55 1.88 11.98; Cu -2.51 -3.26 -11.51; Al -2.47 -0.82 -12.01; Al 2.91 -3.80 11.48; Al 2.30 3.59 11.76; Cu -2.39 -2.92 11.98; Cu -0.15 0.08 -12.62; Al 1.35 -4.93 -11.63; Al -1.62 3.98 -12.01; Al 2.85 -2.75 -12.31; Al 3.69 2.05 -12.31; Cu -0.02 0.34 13.04; Cu 0.70 4.88 -12.62; Cu -0.87 -4.46 13.04; Al -0.90 -1.92 13.70; Cu 1.48 -1.29 -13.79; Al 2.21 1.08 13.76; Al -0.06 2.88 13.70; Al -3.87 -1.33 13.42; Al -3.02 3.47 13.42; Al -2.27 0.82 -14.05; Al 1.37 -3.72 13.76; Cu 2.32 3.51 -13.79; Al -1.43 5.62 -14.05"}, "run_times": ["relaxations with the learned potential PET-MAD, which propose the guest's sites, 3 runs (96 to 144 atoms): 45 to 193 s each on 16 vCPUs (AMD EPYC).", "r²SCAN relaxation, 19 runs (96 to 144 atoms): 84 to 300 s each on 8 vCPUs (AMD EPYC).", "r²SCAN single point, with a search for lower electronic states, in the DFT code, 2 runs (96 atoms): 331 to 375 s each on 8 vCPUs (AMD EPYC).", "PBEsol stresses of the perfect crystal, for its lattice, in the DFT code (6 atoms): 51 s on 16 vCPUs (AMD EPYC).", "PBEsol single point, with a search for lower electronic states, in the DFT code, 2 runs (96 atoms): 153 to 158 s each on 8 vCPUs (AMD EPYC).", "RPBE stresses of the perfect crystal, for its lattice, in the DFT code (6 atoms): 49 s on 16 vCPUs (AMD EPYC).", "RPBE single point, with a search for lower electronic states, in the DFT code, 2 runs (96 atoms): 137 to 138 s each on 8 vCPUs (AMD EPYC).", "r²SCAN single point, with a search for lower electronic states, in the DFT code, 3 runs (144 atoms): 35 to 36 s each on one H100.", "r²SCAN single point, with a search for lower electronic states, in the DFT code, 6 runs (144 atoms): 29 to 44 s each on one H200.", "PBEsol single point, with a search for lower electronic states, in the DFT code, 2 runs (144 atoms): 15 to 19 s each on one H200.", "RPBE single point, with a search for lower electronic states, in the DFT code, 3 runs (144 atoms): 21 to 27 s each on one H100.", "RPBE single point, with a search for lower electronic states, in the DFT code (144 atoms): 18 s on one H200.", "PBEsol single point, with a search for lower electronic states, in the DFT code, 2 runs (144 atoms): 21 to 22 s each on one H100."]}